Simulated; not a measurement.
{"material": "amorphous Sb₅Se₉₅", "family": "selector and phase-change alloys", "design": {"base": "Se", "second": "Sb", "second_percent": 5, "third": null, "third_percent": 0, "fourth": null, "fourth_percent": 0}, "nominal_atomic_percent": {"Sb": 5.0, "Se": 95.0}, "method": "One cell of this glass, which learned potentials quenched from the melt and DFT then relaxed. One cell's values scatter about the glass's. The melts were cooled under a load, which was chosen to bring six trial glasses near their measured densities. So fast a quench leaves more disorder than a real glass has, and the composition may really crystallise or unmix. VASP then calculated the cells in r²SCAN+rVV10 at one k-point, without spin. A learned potential proposes how the ions follow a strain or a field, and directions in which it slides are pinned. That can leave one cell's modulus a fifth too high. The moduli are Voigt's averages, an upper bound. Neighbours are counted within 0.4 Å of the sum of their covalent radii but not across four-membered rings, and their means are over the atoms. The mean bond length averages each kind of bond's median. The formation energy is from the elements' crystals and molecules, with no correction. The electrons' responses are plain r²SCAN's. The spectrum is of independent electrons on a finer mesh, with the empty bands raised by HSE06's shift. Tauc's line is fitted where α is 100,000 to 400,000 per cm. The index is at 1550 nm, from that spectrum alone. The index leaves out the defects' absorption, below the Tauc gap or under 0.25 eV in r²SCAN. A nearly gapless cell's index can be a fifth from the others'.", "check_against_measurements": {"summary": "Against measurements on chalcogenide films and glasses, this method's mean error, and its root-mean-square error in a change, were: density 3% low and 4% (32 cases, and 1 with no value); Young's modulus 14% low and 20% (32 cases); index 7% high and 11% (18 cases); dielectric constant κ 4% high and 24% (8 cases, and 2 with no value); Tauc gap 22% low and 29% (27 cases). Over amorphous materials of all sorts, they were 1% high and 2% for 50 bond lengths, and 1% high and 13% for 53 coordination numbers. Between like materials the Tauc gap did no better than predicting no change. There were too few cases to judge dielectric constant κ. No formation energy or thermal conductivity was compared.", "properties": {"density": {"bar": "met", "least_change_taken_as_resolved": "10%"}, "Young's modulus": {"bar": "missed, with an error in a change of 20%, against a bar of 13% and 44% for predicting no change", "least_change_taken_as_resolved": "22%"}, "refractive index": {"bar": "missed, with an error in a change of 11%, against a bar of 3.5% and 22% for predicting no change", "least_change_taken_as_resolved": "13%"}, "mean bond length": {"bar": "missed, with an error in a change of 2.7% among films, against a bar of 2% and 22% for predicting no change", "least_change_taken_as_resolved": "4%"}, "mean coordination number": {"bar": "missed, with an error in a change of 13% (15% among films), against a bar of 10% and 69% for predicting no change", "least_change_taken_as_resolved": "17%"}}, "failed": {"Tauc gap, between like materials": "an error in a change of 29%, against a bar of 9% and 24% for predicting no change"}}, "atoms_in_the_cell": {"Sb": 4, "Se": 93}, "density_g_per_cm3": 4.207, "youngs_modulus_gpa": 10.536, "mean_coordination": 2.041, "mean_bond_length_angstrom": 2.382, "formation_energy_ev_per_atom": 0.061, "static_dielectric_constant": 8.042, "refractive_index": 2.619, "tauc_gap_ev": 1.529, "bulk_modulus_gpa": 9.872, "shear_modulus_gpa": 3.985, "electronic_dielectric_constant": 6.72, "hse06_gap_between_levels_at_gamma_ev": 1.834, "failures": [], "structure_from_the_learned_potential": {"cubic_cell_side_angstrom": 14.478, "positions_angstrom": {"Sb": [[10.047, 3.003, 12.291], [3.857, 5.446, 6.079], [7.873, 0.247, 5.74], [7.245, 4.448, 10.202]], "Se": [[3.864, 3.048, 5.088], [9.66, 5.821, 2.179], [3.286, 14.038, 4.901], [11.707, 9.808, 8.812], [6.218, 9.2, 7.029], [4.485, 3.501, 1.19], [13.475, 4.696, 2.045], [8.645, 12.069, 5.977], [11.064, 6.568, 7.548], [12.802, 6.109, 0.302], [6.48, 3.545, 12.558], [9.084, 1.332, 10.524], [1.237, 9.078, 8.685], [10.388, 0.921, 5.326], [3.419, 9.651, 3.835], [11.19, 8.301, 4.496], [4.277, 0.93, 10.984], [6.26, 11.132, 11.924], [0.107, 14.258, 3.58], [1.691, 12.535, 7.947], [5.951, 8.35, 1.246], [6.456, 5.574, 6.324], [2.158, 7.664, 3.162], [2.078, 3.531, 3.66], [11.469, 8.432, 10.703], [3.438, 6.109, 13.065], [8.685, 14.464, 14.016], [1.224, 2.543, 14.412], [1.427, 8.418, 6.438], [10.552, 11.778, 9.416], [5.944, 0.276, 2.176], [4.958, 12.626, 8.209], [6.145, 6.837, 10.52], [14.03, 9.037, 0.937], [14.151, 6.898, 6.149], [7.204, 5.777, 4.126], [2.397, 5.784, 9.681], [0.551, 4.78, 6.803], [12.641, 3.044, 12.024], [14.378, 8.208, 3.146], [0.794, 11.035, 1.094], [8.094, 0.463, 3.123], [8.493, 9.232, 7.402], [2.118, 0.44, 7.65], [14.441, 6.614, 11.413], [3.755, 5.728, 0.862], [9.839, 13.124, 12.481], [5.457, 8.591, 3.551], [8.078, 9.759, 11.539], [10.824, 11.514, 13.894], [13.204, 13.644, 11.28], [11.355, 14.149, 1.918], [10.502, 5.654, 14.473], [7.637, 9.911, 0.715], [12.522, 12.82, 0.393], [4.133, 4.656, 8.547], [1.722, 12.604, 3.762], [12.12, 13.502, 9.2], [11.006, 10.747, 3.365], [3.091, 8.041, 9.67], [13.081, 3.862, 9.874], [7.495, 3.457, 3.582], [0.133, 11.783, 11.179], [2.213, 12.353, 10.211], [13.586, 2.589, 1.04], [13.299, 8.645, 12.126], [2.967, 10.496, 0.469], [8.195, 2.824, 7.176], [6.902, 13.843, 9.025], [0.206, 3.253, 5.063], [1.563, 13.704, 13.573], [6.657, 11.767, 14.219], [5.427, 12.517, 2.528], [10.433, 1.292, 0.441], [5.655, 1.322, 9.057], [9.595, 5.183, 11.018], [13.421, 1.963, 8.593], [1.03, 5.689, 13.223], [2.26, 0.697, 0.871], [9.922, 1.736, 8.341], [10.927, 5.89, 5.338], [4.283, 3.102, 11.855], [6.835, 3.608, 1.343], [3.311, 12.284, 13.287], [13.661, 14.274, 5.755], [11.531, 13.344, 5.636], [5.098, 12.588, 4.894], [7.265, 7.74, 12.379], [8.8, 11.244, 3.791], [8.952, 7.065, 8.437], [1.159, 1.495, 9.436], [9.984, 8.153, 2.447], [5.231, 10.409, 8.833]]}}, "structure_relaxed_by_dft": {"cubic_cell_side_angstrom": 14.567, "positions_angstrom": {"Sb": [[10.297, 2.977, 12.431], [3.664, 5.555, 6.475], [8.131, 0.313, 5.462], [7.321, 4.388, 10.585]], "Se": [[3.53, 3.248, 5.297], [9.913, 5.727, 2.835], [3.501, 14.316, 4.685], [11.922, 9.691, 8.775], [6.027, 9.23, 7.102], [4.332, 3.747, 1.19], [13.299, 4.827, 1.919], [8.65, 12.282, 5.609], [10.654, 6.363, 7.711], [12.492, 6.358, 0.35], [6.64, 3.066, 12.764], [9.359, 1.372, 10.574], [1.104, 9.087, 8.794], [10.659, 1.068, 5.244], [3.641, 9.794, 3.957], [11.18, 8.856, 4.677], [4.365, 0.898, 10.754], [6.234, 11.013, 11.829], [0.265, 0.064, 3.849], [1.78, 12.707, 7.948], [6.199, 8.591, 1.466], [6.272, 5.781, 6.358], [2.708, 7.58, 3.608], [1.883, 3.916, 3.78], [11.476, 8.423, 10.703], [3.162, 5.99, 13.03], [9.005, 14.181, 14.021], [1.225, 2.784, 14.553], [1.215, 8.624, 6.488], [10.693, 11.67, 9.146], [6.257, 0.299, 1.971], [5.024, 12.743, 8.207], [5.964, 6.591, 11.119], [0.885, 8.574, 0.485], [13.979, 7.177, 6.165], [6.36, 5.928, 4.035], [2.254, 5.766, 9.9], [0.094, 5.003, 6.863], [12.85, 3.165, 12.078], [0.594, 7.988, 2.744], [1.167, 10.892, 0.754], [8.402, 0.67, 2.908], [8.333, 9.274, 7.344], [2.146, 0.525, 7.563], [14.335, 6.786, 11.539], [3.737, 5.991, 0.731], [9.917, 12.842, 12.323], [5.892, 9.218, 3.745], [8.038, 9.582, 11.589], [10.863, 11.098, 13.605], [13.292, 13.502, 11.183], [11.93, 13.67, 1.517], [10.108, 6.082, 0.559], [7.771, 10.096, 0.584], [12.778, 12.164, 14.495], [4.053, 4.632, 8.867], [1.834, 12.937, 3.629], [12.273, 13.401, 9.06], [11.145, 10.705, 3.186], [2.984, 8.029, 9.667], [13.154, 3.922, 9.878], [7.074, 3.673, 3.657], [0.271, 11.764, 11.106], [2.323, 12.544, 10.222], [13.569, 2.751, 0.893], [13.134, 8.787, 12.315], [3.482, 11.121, 0.544], [8.645, 3.192, 7.423], [7.046, 13.885, 9.0], [14.468, 3.585, 5.023], [1.525, 13.914, 13.839], [6.646, 11.827, 14.09], [5.912, 12.654, 2.596], [10.953, 0.783, 0.16], [5.796, 1.265, 8.861], [9.634, 5.24, 11.388], [13.493, 2.001, 8.611], [0.751, 5.645, 13.289], [2.089, 0.883, 1.017], [10.183, 1.614, 8.361], [9.865, 4.748, 6.192], [4.439, 2.892, 11.954], [6.704, 3.784, 1.357], [3.484, 12.808, 13.374], [13.832, 14.229, 5.959], [11.668, 13.486, 5.489], [5.361, 12.935, 4.93], [7.234, 7.696, 12.746], [8.948, 11.489, 3.395], [8.803, 7.34, 8.713], [1.195, 1.613, 9.348], [9.271, 7.643, 4.044], [5.138, 10.527, 8.871]]}}, "run_times": ["melt and quench on a learned NEP in LAMMPS, and an anneal on PET-MAD-S 1.6, 6 runs (97 to 101 atoms): 680 to 1,158 s each on 4 vCPUs (AMD EPYC, Intel Xeon).", "r²SCAN+rVV10 relaxation in VASP, 6 runs (97 to 101 atoms): 919 to 2,562 s each on 16 vCPUs (AMD EPYC).", "r²SCAN response to a field in VASP, 3 runs (97 to 101 atoms): 1,474 to 7,186 s each on 16 vCPUs (AMD EPYC, Intel Xeon).", "r²SCAN+rVV10 force constants in VASP, 3 runs (97 to 101 atoms): 640 to 764 s each on 16 vCPUs (AMD EPYC, Intel Xeon).", "r²SCAN+rVV10 elastic constants in VASP, 5 runs (97 to 101 atoms): 921 to 1,307 s each on 16 vCPUs (AMD EPYC).", "HSE06 levels in VASP, 4 runs (97 to 101 atoms): 164 to 285 s each on 16 vCPUs (AMD EPYC).", "r²SCAN optical spectrum in VASP, 4 runs (97 to 101 atoms): 688 to 1,066 s each on 16 vCPUs (AMD EPYC, Intel Xeon).", "r²SCAN response to a field in VASP, with no result: 97 s on 16 vCPUs (AMD EPYC).", "r²SCAN+rVV10 elastic constants in VASP, with no result: 337 s on 16 vCPUs (AMD EPYC)."]}